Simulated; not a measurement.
{"formula": "Ba5Al5Sb", "space_group": "P-6m2", "property": "electric field gradients and quadrupole couplings", "method": {"name": "r²SCAN", "program": "dft", "known_error": "In our tests on 74 crystals, 83 quadrupole couplings of various elements lay typically 10% from the measured ones, and within 25% four times in five, though small ones can be far off."}, "notes": ["The gradients are for atoms at rest. Vzz is the tensor's principal value of largest size. A coupling is the size of eQVzz/h, for the isotope's tabulated quadrupole moment Q (Stone, IAEA, INDC(NDS)-0833, 2021). A site's number counts its element's sites in the structure's order.", "Spin–orbit coupling is left out, which can move the gradients at and beside Sb. In our tests it moved some heavy elements' by next to nothing, and Bi's in Bi₂Se₃ by over half."], "caution": "The crystal's structure or ground state is in some doubt; see the notes after the results.", "values": {"sites": {"Ba1": {"Vzz_1e21_V_per_m2": -6.92, "asymmetry": 0.0, "isotope": "137Ba", "quadrupole_coupling_size_MHz": 39.5, "highest_NQR_line_MHz": 19.7}, "Ba2": {"Vzz_1e21_V_per_m2": -1.67, "asymmetry": 0.0, "isotope": "137Ba", "quadrupole_coupling_size_MHz": 9.55, "highest_NQR_line_MHz": 4.78}, "Ba3": {"Vzz_1e21_V_per_m2": -4.64, "asymmetry": 0.0, "isotope": "137Ba", "quadrupole_coupling_size_MHz": 26.5, "highest_NQR_line_MHz": 13.2}, "Al1": {"Vzz_1e21_V_per_m2": -0.3, "asymmetry": 0.0, "isotope": "27Al", "quadrupole_coupling_size_MHz": 1.05, "highest_NQR_line_MHz": 0.314}, "Al2": {"Vzz_1e21_V_per_m2": -1.23, "asymmetry": 0.32, "isotope": "27Al", "quadrupole_coupling_size_MHz": 4.37, "highest_NQR_line_MHz": 1.29}, "Sb": {"Vzz_1e21_V_per_m2": -1.47, "asymmetry": 0.0, "Vzz_axis": "along c (towards a neighbouring Ba)", "isotope": "121Sb", "quadrupole_coupling_size_MHz": 19.2, "highest_NQR_line_MHz": 5.77}}}, "structure": {"cell": {"a": 6.05, "c": 11.221}, "sites": [["Ba", "1a", 0, 0, 0], ["Ba", "2h", "1/3", "2/3", 0.3234], ["Ba", "2i", "2/3", "1/3", 0.2153], ["Al", "2g", 0, 0, 0.3224], ["Al", "3k", 0.8229, 0.1771, 0.5], ["Sb", "1c", "1/3", "2/3", 0]], "relaxed_in": "r²SCAN", "starting_structure": "a calculated one, made by putting other elements into a structure from the Materials Project or the Crystallography Open Database and relaxing it with the learned potential PET-OMat"}, "ground_state": {"method": "r²SCAN", "program": "dft", "energy_above_hull_meV_per_atom": 0, "magnetic_order": "none"}, "notes_on_the_results": {"notes": ["By Löwdin's projections, Sb's p orbital along the axis of Vzz holds 1.28 electrons, and the two across it 1.31 each on average. These counts move charge from anions to cations, so they compare only between sites with like neighbours, and to about 0.03 electron. In our tests an imbalance of under 0.2 electron followed the gradient poorly.", "At Ba1, Ba2, Ba3, Al1 and Al2, a coarser mesh of k-points may change the gradient by up to a quarter, or by 0.04 × 10²¹ V/m² where it is small.", "The remaining notes are on the crystal's structure and ground state.", "The ground state's bands, in r²SCAN, touch or overlap only slightly, and that functional can close a real gap."]}, "run_times": {"this_property": ["r²SCAN single point with electric field gradients (11 atoms, 726 k-points): 13 s on 16 vCPUs (AMD EPYC).", "r²SCAN single point with electric field gradients (11 atoms, 320 k-points): 25 s on 4 vCPUs (AMD EPYC).", "r²SCAN single point (11 atoms, 320 k-points): 25 s on 4 vCPUs (AMD EPYC).", "Together these used 6.8 vCPU-minutes."]}}